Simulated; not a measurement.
{"formula": "Pd6ZnSb", "space_group": "P4/mmm", "property": "Mössbauer parameters", "of": {"nucleus": "121Sb"}, "method": {"name": "r²SCAN", "program": "dft", "known_error": "In our tests its isomer shifts missed 16 measured ones by 0.5 mm/s on average, and its quadrupole couplings missed 83 measured ones of various elements, three of them Sb's, by 10% in the median."}, "notes": ["The parameters are for atoms at rest. Velocities are for the γ ray of 37.13 keV. The coupling is eQVzz, for the ground level's tabulated quadrupole moment Q of −543 mb (Stone, IAEA, INDC(NDS)-0833, 2021).", "The isomer shift is against InSb, from the density at the nucleus by a straight line that is fitted to the measured shifts of 16 sites. In our tests that line put InSb itself at +0.47 mm/s, and not at zero. How well it ranks similar crystals hasn't been tested.", "Spin–orbit coupling is left out, which can move the gradients at and beside Sb. In our tests it moved some heavy elements' by next to nothing, and Bi's in Bi₂Se₃ by over half."], "caution": "The crystal's structure or ground state is in some doubt; see the notes after the results.", "structure": {"cell": {"a": 3.967, "c": 7.81}, "sites": [["Pd", "1a", 0, 0, 0], ["Pd", "1b", 0, 0, 0.5], ["Pd", "4i", 0, 0.5, 0.2428], ["Zn", "1c", 0.5, 0.5, 0], ["Sb", "1d", 0.5, 0.5, 0.5]], "relaxed_in": "r²SCAN", "starting_structure": "a calculated one, made by putting other elements into a structure from the Materials Project or the Crystallography Open Database and relaxing it with the learned potential PET-OMat"}, "values": {"sites": {"Sb": {"isomer_shift_mm_per_s": 0.19, "quadrupole_coupling_mm_per_s": -0.62, "Vzz_1e21_V_per_m2": 1.42, "asymmetry": 0, "Vzz_axis": "along c"}}}, "ground_state": {"method": "r²SCAN", "program": "dft", "energy_above_hull_meV_per_atom": 37, "magnetic_order": "none"}, "notes_on_the_results": {"notes": ["By Löwdin's projections, Sb's valence shell holds 1.65 s and 3.09 p electrons, of which the p orbital along the axis of Vzz holds 1.03 electrons, and the two across it 1.03 each on average. These counts move charge from anions to cations, so they compare only between sites with like neighbours, and to about 0.03 electron. In our tests an imbalance of under 0.2 electron followed the gradient poorly. In a few test crystals an s electron was worth about −19 mm/s of shift, and a p electron +1.", "The remaining notes are on the crystal's structure and ground state.", "Another structure of this formula, one from Alexandria in space group P4/mmm too but with its atoms arranged differently, lies 6 meV per atom below the crystal."]}, "run_times": {"this_property": ["r²SCAN single point with electric field gradients (8 atoms, 3,150 k-points): 18 s on 16 vCPUs (AMD EPYC).", "r²SCAN single point with electric field gradients (8 atoms, 1,536 k-points): 32 s on 4 vCPUs (AMD EPYC).", "r²SCAN single point (8 atoms, 810 k-points): 31 s on 4 vCPUs (AMD EPYC).", "Together these used 9.0 vCPU-minutes."]}}